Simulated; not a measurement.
{"formula": "Co3NiB4", "space_group": "Pm", "property": "plasma frequency and Fermi velocity", "method": {"name": "r²SCAN", "program": "The DFT code and BoltzTraP2 26.3.1", "known_error": "In our tests on 28 metals, its plasma frequencies missed the measured ones by 13% in the median and were mostly too high, most of all in the magnets Fe and FeSn, at 1.7 and 2.6 times the measured."}, "notes": ["BoltzTraP2 interpolated the bands from 872 irreducible k-points. The sums over the Fermi surface are at 300 K, without spin–orbit coupling. The plasma frequency is Drude's, unscreened. All electrons are taken to have one mean free path λ, which isn't calculated. Correlations that make electrons heavier are left out.", "The remaining notes are on the crystal's structure and ground state.", "r²SCAN puts the magnetic metals Cr, Fe and Co too low in energy beside many of their compounds, so one that has been made can seem unstable, most of all where that element is among its competing phases."], "values": {"plasma_frequency_eV": 3.33, "rms_fermi_velocity_1e5_m_per_s": 3.03, "resistivity_times_mean_free_path_1e-16_ohm_m2": 14.9, "lowest_plasma_frequency_eV": 2.81, "highest_plasma_frequency_eV": 3.71, "resistivity_times_mean_free_path_along_best_axis_1e-16_ohm_m2": 12.1, "resistivity_times_mean_free_path_along_worst_axis_1e-16_ohm_m2": 18.5}, "structure": {"cell": {"a": 3.867, "b": 2.99, "c": 5.295, "beta": 90.58}, "sites": [["Co", "1a", 0, 0, 0], ["Co", "1a", 0.2576, 0, 0.5031], ["Co", "1b", 0.5024, 0.5, 0.1458], ["Ni", "1b", 0.7574, 0.5, 0.6453], ["B", "1a", 0.4986, 0, 0.8613], ["B", "1a", 0.7562, 0, 0.3496], ["B", "1b", 0.0068, 0.5, 0.2876], ["B", "1b", 0.2547, 0.5, 0.7934]], "relaxed_in": "r²SCAN", "starting_structure": "a guess, made by putting other elements into another crystal's structure, and relaxing or resizing it with learned potentials"}, "ground_state": {"method": "r²SCAN", "program": "dft", "energy_above_hull_meV_per_atom": 6, "magnetic_order": "none"}, "notes_on_the_results": {"notes": ["The plasma frequency is 3.71 eV along c, 3.42 along a and 2.81 along b, with a root mean square of 3.33. On their own k-mesh, these sums have 0.35 states per eV and atom at the Fermi level.", "The resistivity times λ is 12.1 × 10⁻¹⁶ Ω m² at 2° from the normal to the ab plane, 15.4 at 2° from a and 18.5 along b, with a harmonic mean of 14.9."]}, "run_times": {"this_property": ["r²SCAN single point with band energies, 3 runs (8 atoms, 700 k-points): from 10 s (bands at 320 k-points) to 17 s (bands at 872 k-points) on 16 vCPUs (AMD EPYC), summing to 38 s.", "BoltzTraP2, band interpolation and Boltzmann transport, 2 runs (8 atoms, 5 bands): 6 s (320 irreducible k-points) and 7 s (872 irreducible k-points) on 4 vCPUs (AMD EPYC).", "Together these used 11 vCPU-minutes."]}}